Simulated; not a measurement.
{"formula": "MgNiSb", "space_group": "F-43m", "property": "orbital make-up of the electronic states", "method": {"name": "r²SCAN, with Löwdin's projections of the states", "program": "our DFT code", "known_error": "In our tests on 61 crystals, our DFT code and VASP agreed within 0.05 eV on a centre and 1 point on a share nine times in ten, but another choice of orbitals often changes a share by 10 to 60% of itself, and typically moves a centre by 0.1 eV, or by 0.3 for an early metal's d and 0.7 for a metal's p."}, "notes": ["Our DFT code projects the states on free atoms' orbitals, made orthogonal by Löwdin's method, and our own script averages over energy, so counts and shares are approximate.", "A shell's centre is the mean energy of the middle 80% of its filled states, over all its element's atoms, and its marks are the means around their 10% and 90% points. Its count includes its share of the bonds, so a formally empty shell has one too.", "Energies are from the Fermi level, and states are counted down to −12 eV, or −17 for Sb 5s and Sb 5p. A shell may have gaps between its marks, so its centre is a mean and needn't be a level. Weight in a distant band can pull a mark far out, and the centre too.", "Densities of states are of both spins, and are converged to about 5%, except beside narrow peaks and in dips. Those at the Fermi level are averaged over about 0.1 eV, so beside a steep edge they take in its tail.", "The rest of the states lies in shells that aren't named, such as most elements' outer s, or in no orbital, as between the atoms. Most metals' empty p shells aren't projected on, so their neighbours' counts and shares take in part of that weight.", "These states are calculated without spin–orbit coupling, which would split Sb 5p."], "structure": {"cell": {"a": 6.033}, "sites": [["Mg", "4a", 0, 0, 0], ["Ni", "4c", 0.25, 0.25, 0.25], ["Sb", "4b", 0.5, 0.5, 0.5]], "relaxed_in": "r²SCAN", "starting_structure": "a calculated one from the Materials Project"}, "values": {"filled_shells": {"Ni 3d": {"electrons_per_atom": 9.1, "centre_eV": -1.71, "lower_mark_eV": -3.0, "upper_mark_eV": -0.8}, "Sb 5s": {"electrons_per_atom": 1.7, "centre_eV": -9.81, "lower_mark_eV": -10.8, "upper_mark_eV": -6.0}, "Sb 5p": {"electrons_per_atom": 4.2, "centre_eV": -3.37, "lower_mark_eV": -5.5, "upper_mark_eV": -0.7}}, "states_at_the_fermi_level_per_eV_per_atom": 0.48, "mean_states_per_eV_per_atom_in_ranges_from_the_fermi_level": {"−1.5 to 0 eV": 0.91, "−0.3 to 0 eV": 0.53, "0 to 0.3 eV": 0.41, "0 to 1.5 eV": 0.21}, "shares_at_the_fermi_level_percent": {"Sb 5p": 42, "Ni 3d": 41, "Sb 5s": 2, "the rest": 15}, "states_at_the_fermi_level_per_eV_per_atom_of_its_element": {"Ni 3d": 0.59, "Sb 5s": 0.026, "Sb 5p": 0.6}}, "ground_state": {"method": "r²SCAN", "program": "our DFT code", "energy_above_hull_meV_per_atom": 0, "magnetic_order": "none"}, "notes_on_the_results": {"notes": ["Within 1.5 eV of the Fermi level the density of states, per eV and atom and averaged over about 0.1 eV, is highest (3.51) at the lower end of that range. Within 1.5 eV of the Fermi level it is lowest (0.066) at the upper end of that range."]}, "run_times": {"this_property": ["Our DFT code, r²SCAN single point with density of states (3 atoms, 10×10×10 k-mesh, 19×19×19 k-mesh for the density of states): 16 s on 4 vCPUs (Intel Xeon)."]}}